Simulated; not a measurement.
{"formula": "BaSb2O6", "space_group": "P-31m", "property": "doping limits", "method": {"name": "r²SCAN supercells of the charged native defects, at one k-point, corrected for their size, and set against HSE06's band edges", "program": "VASP 6.6.1, with our DFT code for the band edges and the permittivity, and pydefect 0.10.1 for the correction", "known_error": "Where two crystals' limits differed by 0.75 eV or more, the one with the lower value had reached the higher measured carrier density in 26 of 26 p-type pairs, mostly against three oxides, and 36 of 47 n-type ones, and in wide gaps the limits can be too hopeful by 0.7 eV or more."}, "notes": ["The limits are from vacancies of Ba, Sb and O; interstitial Ba, Sb and O; the antisites O on Ba, O on Sb, Ba on O, Sb on O and Sb on Ba. Net charges are in brackets, with any spin. With its electrons paired, each is taken at its usual charges, or, if it has none, at growing charges of both signs, up to one that is too great for it, and beyond 4 only as far as its ions' full charges lead. Unpaired electrons are tried where one of those states has a level for them. A listed state needn't be the defect's stable one anywhere in the gap, and at a high charge may include carriers that the host traps beside it. The supercell has 72 atoms, and its images lie 10.6 Å apart. There, at one mean-value k-point, away from Γ, VASP relaxed 86 defect structures with PBEsol, and then, with r²SCAN, each defect's best at each charge that it held. A relaxation stops, often at its first step in the second functional, once it is predicted to gain under 4 meV more in the first or 8 meV in the second, and that gain is counted. One that runs out of steps may have up to 50 meV left. The size correction (after Kumagai and Oba) uses a static permittivity of 7.7 to 10.1 by axis.", "A limit is the Fermi level at which the first of these native defects costs nothing, and says nothing of whether a dopant dissolves or is shallow.", "The remaining notes are on the crystal's structure and ground state.", "The gap in r²SCAN is typically 20 to 30% too narrow, by our tests."], "caution": "Some of these results are doubtful; see the notes after them.", "structure": {"cell": {"a": 5.323, "c": 5.808}, "sites": [["Ba", "1a", 0, 0, 0], ["Sb", "2d", "1/3", "2/3", 0.5], ["O", "6k", 0.3851, 0, 0.6928]], "relaxed_in": "r²SCAN", "starting_structure": "a measured one from the Crystallography Open Database"}, "values": {"host_band_gap_eV": 4.83, "p_type_limit_above_valence_band_eV": 1.17, "n_type_limit_below_conduction_band_eV": -0.79, "growth_for_these_limits": "the best for each doping", "are_only_lower_bounds": true}, "ground_state": {"method": "r²SCAN", "program": "our DFT code", "energy_above_hull_meV_per_atom": 0, "magnetic_order": "none"}, "notes_on_the_results": {"notes": ["Aligned by the mean electrostatic potential, HSE06's valence-band top lies 0.80 eV below r²SCAN's, and its conduction-band bottom 0.31 eV above r²SCAN's, whose gap is 3.72 eV with the supercell's settings. These values leave out spin–orbit coupling, which hardly changes the ground state's gap. The chemical potentials are bounded by the crystal's competing phases, calculated in our DFT code with r²SCAN at 0 K, and by O₂ at 1000 K and 1 bar, with free energies from CODATA and the NIST-JANAF tables. Any lower form of its own formula is ignored.", "p-type limit: 1.17 eV, counted from the valence-band top into the gap. With the Fermi level there, the O vacancy (2+) and interstitial Ba (2+) cost nothing. This is in the growth that favours p-type doping most, with chemical potentials, counted from the elements at 0 K, of −5.72 eV for Ba, −3.18 eV for Sb and −1.10 eV for O, in equilibrium with O₂ gas at 1000 K and 1 bar.", "In that growth, with the Fermi level at the valence-band top, the formation energies, in the order in which the donors would pin it, are −2.35 eV for the O vacancy (2+), −2.35 eV for interstitial Ba (2+), −4.91 eV for Sb on O (5+), −4.83 eV for interstitial Sb (5+), −2.59 eV for interstitial Sb (3+), −3.35 eV for interstitial Sb (4+, spin 1/2), −2.39 eV for Sb on O (4+, spin 1/2), −0.85 eV for Ba on O (4+), −0.01 eV for Sb on O (3+), 0.41 eV for interstitial Sb (2+, spin 1/2), 0.21 eV for the O vacancy (+, spin 1/2), 1.18 eV for Sb on Ba (3+, spin 1), 0.80 eV for Sb on Ba (2+, spin 1/2), 1.23 eV for Ba on O (3+, spin 1/2), 0.82 eV for Sb on Ba (+), 4.56 eV for O on Ba (4+, spin 2), 2.33 eV for Sb on O (2+, spin 1/2), 5.01 eV for O on Ba (3+, spin 1/2), 3.53 eV for Ba on O (2+), 6.60 eV for O on Sb (3+), 6.27 eV for O on Ba (2+), 6.84 eV for O on Sb (2+, spin 1/2), 5.49 eV for Sb on O (+), 6.86 eV for O on Ba (+, spin 1/2), 6.96 eV for Ba on O (+, spin 1/2) and 8.84 eV for O on Sb (+). Where a defect costs more at a greater charge, by these energies it never takes that charge with the Fermi level in the gap. For Sb on O (7+) there is only a rough estimate from PBEsol, by which it would pin the Fermi level later. Around the O vacancy (2+), its 2 nearest Sb (at first 2.00 Å away) move about 0.3 Å outwards.", "n-type limit: −0.79 eV, counted from the conduction-band bottom into the gap, and so inside the band. Only with the Fermi level there would the Ba vacancy (2−) and interstitial O (2−) cost nothing. In a gap this wide, the error in that edge leaves it open whether n-type doping is hindered. This is in the growth that favours n-type doping most, with chemical potentials, counted from the elements at 0 K, of −4.16 eV for Ba, −0.18 eV for Sb and −2.36 eV for O, in equilibrium with solid Ba₂Sb₂O₅ from the Materials Project.", "In that growth, with the Fermi level at the conduction-band bottom, the formation energies, in the order in which the acceptors would pin it, are 1.58 eV for the Ba vacancy (2−), 1.58 eV for interstitial O (2−), 6.04 eV for the Sb vacancy (5−), 6.38 eV for the Sb vacancy (4−, spin 1/2), 9.85 eV for O on Sb (5−), 9.06 eV for O on Sb (4−, spin 1/2), 2.89 eV for interstitial O (−, spin 1/2), 9.08 eV for O on Sb (3−), 3.47 eV for Sb on O (−), 7.00 eV for O on Ba (2−), 10.11 eV for O on Sb (2−, spin 1/2), 5.87 eV for the Ba vacancy (−, spin 1/2), 7.49 eV for O on Ba (−, spin 1/2) and 11.92 eV for O on Sb (−, spin 1). Where a defect costs more at a greater charge, by these energies it never takes that charge with the Fermi level in the gap. For O on Ba (4−) and a lower form of O on Sb (5−) there is only a rough estimate from PBEsol, by which each would pin the Fermi level later. Around the Ba vacancy (2−), its 6 nearest O (at first 2.72 Å away) move about 0.05 Å outwards.", "HSE06 often falls short in a gap this wide. DD-RSH-CAM, a hybrid whose exact exchange follows the crystal's screening in r²SCAN, puts the band edges 6.8 eV apart, by our DFT code and without spin–orbit coupling. In oxides that is often 0.5 eV or more too wide. With its edges in place of HSE06's, the same defects would give a p-type limit of 2.55 eV and an n-type limit of −0.19 eV. In our tests on four oxides and nitrides, published n-type limits lay within about 0.2 eV of DD-RSH-CAM's, and three p-type ones between the two hybrids'.", "O on Ba (3−), O on Sb (7−), O on Sb (6−), Ba on O (2−), Ba on O (−), Sb on O (3−) and Sb on O (2−) are left out, since each doesn't hold that charge here, and gives electrons to the conduction band or to distant atoms. Whether a defect holds a charge was tested only in PBEsol or r²SCAN, so a state that is left out might be held with the Fermi level between r²SCAN's band edge and HSE06's. The n-type limit lies beyond r²SCAN's own band edge, so such a state could pin the Fermi level sooner. A hole or an electron in a wide orbital that is made of a band's own states is taken to move with that band's edge from r²SCAN to HSE06. The formation energies above include that change, which is 1.59 eV for Sb on Ba (3+, spin 1), 0.80 eV for Sb on Ba (2+, spin 1/2) and 0.80 eV for the Ba vacancy (−, spin 1/2). Far inside a band, a charge state that wasn't calculated can form first. So may one that the defect doesn't hold at the band's edge. Such a limit can therefore be too hopeful, by up to about 1 eV.", "A separate study of the O vacancy found a state at a charge of −2 that isn't counted here. In the same growth it would put the n-type limit at −0.55 eV, so the one that is given may be too hopeful.", "The remaining notes are on the crystal's structure and ground state.", "Learned potentials relaxed some other structures of this formula and put them higher, and DFT didn't calculate them, so one may still be lower."]}, "run_times": {"this_property": ["Our DFT code, r²SCAN single point (9 atoms, 81 k-points): 6 s on 4 vCPUs (AMD EPYC).", "Our DFT code, HSE06 single point with band energies (9 atoms, 4×4×4 k-mesh, bands at 2 k-points): 26 s on 16 vCPUs (AMD EPYC).", "Our DFT code, r²SCAN single point with band energies (9 atoms, 180 k-points, bands at 4 k-points): 10 s on 4 vCPUs (AMD EPYC).", "Our DFT code, r²SCAN DFPT Γ-point phonons, permittivity and Born charges with their ground state (9 atoms, 81 k-points, further k-points of its own for the field's response): 18 s on 16 vCPUs (AMD EPYC).", "pydefect, finite-size charge corrections, 133 runs: 2 to 4 s each on 4 vCPUs, summing to 6.5 min.", "Our DFT code, r²SCAN DFPT permittivity and Born charges with their ground state (9 atoms, 81 k-points, further k-points of its own for the field's response): 17 s on 4 vCPUs (AMD EPYC).", "Our DFT code, RPA@r²SCAN dielectric matrix at one q-point with its ground state (9 atoms, 3 k-points, 1,279 empty bands, 150 eV screening cutoff): 12 s on 16 vCPUs (AMD EPYC).", "Our DFT code, DD-RSH-CAM single point (9 atoms, 4×4×4 k-mesh): 19 s on 16 vCPUs (AMD EPYC).", "Our DFT code, DD-RSH-CAM's screened stand-in single point with band energies (9 atoms, 4×4×4 k-mesh, bands at 2 k-points): 26 s on 16 vCPUs (AMD EPYC).", "Its runs, timed or not, include those on the perfect crystal, and any on an element, but not those behind its hull of competing phases."]}}